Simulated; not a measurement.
{"formula": "Rb4Mg3MnF12", "space_group": "Im-3m", "property": "effective masses", "method": {"name": "r²SCAN+U without spin–orbit coupling or phonons, as the bare bands' conductivity masses, averaged over each edge's carriers at 300 K", "program": "The DFT code and BoltzTraP2 26.3.1"}, "notes": ["The distance to the next band is the least at one k-point, among the states within 0.1 eV of the edge.", "A density-of-states mass is that of one band with both spins which would hold as many carriers.", "The moments are held in their order, which a real crystal may have lost at 300 K. Another order, even of nearly the same energy, can halve or double a heavy mass.", "Values are capped at 50 mₑ. A heavier mass is only rough, and the interpolation's noise can make it far too light.", "The calculated cell is nearly 4 copies of a smaller one. That folds the bands, so the next band can be the same one, brought from another wavevector.", "These masses can depend strongly on the U, and with the same U two codes differed by a quarter in one of our tests. Real carriers in such a crystal may hop as small polarons, which are left out.", "The remaining notes are on the crystal's structure and ground state.", "In our tests on five chlorides and bromides, the gap in r²SCAN with a U was up to 1.5 eV too narrow. We have tested no fluoride, whose gap may be several eV too narrow.", "r²SCAN+U can choose the wrong magnetic order, or give one to a crystal that really has none."], "caution": "Some of these results are doubtful; see the notes after them.", "values": {"electron_mass_mₑ": 0.51, "electron_density_of_states_mass_mₑ": 0.32, "effective_density_of_conduction_states_at_300_K_per_cm3": 4.5e+18, "distance_to_the_next_conduction_band_of_its_spin_eV": 2.66, "distance_to_the_conduction_bottom_of_the_other_spin_eV": 0.35, "hole_mass_mₑ": "over 50", "hole_density_of_states_mass_mₑ": 25, "effective_density_of_valence_states_at_300_K_per_cm3": 3.1e+21, "distance_to_the_next_valence_band_of_its_spin_eV": 0.0, "distance_to_the_valence_top_of_the_other_spin_eV": 2.42}, "structure": {"cell": {"a": 8.209}, "sites": [["Rb", "8c", 0.25, 0.25, 0.25], ["Mg", "6b", 0, 0.5, 0.5], ["Mn", "2a", 0, 0, 0], ["F", "12d", 0.25, 0, 0.5], ["F", "12e", 0.2586, 0, 0]], "relaxed_in": "r²SCAN+U (U = 1.7 eV on Mn)", "starting_structure": "a calculated one from the Alexandria database"}, "ground_state": {"method": "r²SCAN+U", "program": "dft", "energy_above_hull_meV_per_atom": 2, "magnetic_order": "ferromagnetic", "kind_of_order_is_decided_in_this_method": false}, "notes_on_the_results": {"notes": ["Holes: 53 mₑ in all directions. Their density-of-states mass, that of one band with both spins which would hold as many carriers as all their valleys do, is 24.7 mₑ. Two bands of one spin meet at the edge, to within 5 meV. The other spin's edge lies about 2.42 eV lower.", "The remaining notes are on the crystal's structure and ground state.", "The magnetic order is undecided, since the lowest states are too close to rank with confidence. The spins lie 7.1 Å or more apart and hardly couple, so they would be paramagnetic at all but the lowest temperatures.", "The gap depends on the order: in r²SCAN+U and on the same k-points, another state, with opposed spins and no net moment, has a gap that is 0.16 eV wider."], "on_the_method": {"known_error": "We have no test on magnets or on bands as narrow as its holes', whose masses depend strongly on the functional and the U, and whose real carriers often hop as small polarons."}}, "run_times": {"this_property": ["r²SCAN+U single point with band energies, 5 runs (20 atoms, 6×6×6 k-mesh, spin-polarised): from 10 s (bands at 22 k-points) to 67 s (bands at 320 k-points) on 16 vCPUs, summing to 2.8 min.", "BoltzTraP2, band interpolation and Boltzmann transport (20 atoms, 4 bands, 59 irreducible k-points): 3 s on 4 vCPUs (AMD EPYC).", "Together these used 44 vCPU-minutes."]}}